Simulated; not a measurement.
{"formula": "FeZnGe4", "space_group": "I4/mcm", "property": "plasma frequency and Fermi velocity", "method": {"name": "r²SCAN", "program": "The DFT code and BoltzTraP2 26.3.1", "known_error": "In our tests on 28 metals, its plasma frequencies missed the measured ones by 13% in the median and were mostly too high, most of all in the magnets Fe and FeSn, at 1.7 and 2.6 times the measured."}, "notes": ["BoltzTraP2 interpolated the bands from 2440 irreducible k-points. The sums over the Fermi surface are at 300 K, without spin–orbit coupling. The plasma frequency is Drude's, unscreened. All electrons are taken to have one mean free path λ, which isn't calculated. Correlations that make electrons heavier are left out.", "These are the figures of the magnetic order that is given, and can change much with that order.", "The remaining notes are on the crystal's structure and ground state.", "r²SCAN puts the magnetic metals Cr, Fe and Co too low in energy beside many of their compounds, so one that has been made can seem unstable, most of all where that element is among its competing phases.", "r²SCAN can give a metal moments that are too large, or that the real one lacks, and can choose the wrong order."], "structure": {"cell": {"a": 6.084, "c": 10.035}, "sites": [["Fe", "4a", 0, 0, 0.25], ["Zn", "4c", 0, 0, 0], ["Ge", "16l", 0.1509, 0.6509, 0.1404]], "relaxed_in": "r²SCAN", "starting_structure": "a calculated one from the Alexandria database"}, "values": {"plasma_frequency_eV": 2.65, "rms_fermi_velocity_1e5_m_per_s": 4.64, "resistivity_times_mean_free_path_1e-16_ohm_m2": 39.1, "lowest_plasma_frequency_eV": 1.64, "highest_plasma_frequency_eV": 3.95, "resistivity_times_mean_free_path_along_best_axis_1e-16_ohm_m2": 20.2, "resistivity_times_mean_free_path_along_worst_axis_1e-16_ohm_m2": 74.0}, "ground_state": {"method": "r²SCAN", "program": "dft", "energy_above_hull_meV_per_atom": 191, "magnetic_order": "antiferromagnetic"}, "notes_on_the_results": {"notes": ["The plasma frequency is 1.64 eV in the ab plane and 3.95 along c, with a root mean square of 2.65. On their own k-mesh, these sums have 0.19 states per eV and atom at the Fermi level.", "The resistivity times λ is 74.0 × 10⁻¹⁶ Ω m² in the ab plane and 20.2 along c, with a harmonic mean of 39.1."]}, "run_times": {"this_property": ["r²SCAN single point with band energies, 16 runs (24 atoms, 256 k-points, spin-polarised): from 70 s (bands at 30 k-points) to 12 min (bands at 462 k-points) on 16 vCPUs, summing to 55 min.", "BoltzTraP2, band interpolation and Boltzmann transport, 6 runs (24 atoms, 16 bands): from 3 s (72 irreducible k-points) to 77 s (2,440 irreducible k-points) on 4 vCPUs, summing to 1.9 min.", "Together these used 15 vCPU-hours."]}}